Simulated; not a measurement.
{"formula": "K3Ce2MgS6", "space_group": "C2/m", "property": "relaxed structure and formation energy", "method": {"name": "r²SCAN+rVV10", "program": "dft", "known_error": "On compounds with a large volume per atom in our tests, it missed measured formation enthalpies by 0.06 eV per atom and volumes by 1.7% on average. Its competing phases and elements may have used any of our builds. Put on one zero, their energies agreed within 0.13 meV per atom in nine of ten, but about one magnetic run in fifty ended in another state."}, "notes": ["A learned potential took the relaxation's first steps, and DFT finished it. No distortion of lower symmetry was looked for, except any that an order of spins or orbitals brings, so the crystal may be unstable against one.", "The hull is built from a list of measured and predicted phases of these elements, in the same method. Most of those were relaxed by a learned potential and then loosely by DFT, which in a few left the potential's cell as it was.", "The states at the Fermi level are averaged over about 0.1 eV.", "A label such as K1 counts that element's sites, in the structure's order.", "The formation energy is relative to bcc K, fcc Ce, hcp Mg and orthorhombic S₈.", "Our list of phases has no other structure of this formula, so none was compared.", "r²SCAN leaves the 4f electron of trivalent Ce at the Fermi level, which can make an insulator a metal. A partly filled 4f shell has several states in r²SCAN, and a calculation can end in one that is up to 0.1 eV per atom above the lowest.", "r²SCAN+rVV10 can give a metal moments that are too large, or that the real one lacks, and can choose the wrong order.", "The moment on Ce is the spin alone, without the orbital moment, which opposes the spin and is usually larger."], "caution": "Some of these results are doubtful; see the notes after them.", "structure": {"cell": {"a": 7.027, "b": 12.158, "c": 7.614, "beta": 107.89}, "sites": [["K", "2a", 0, 0, 0], ["K", "4g", 0, 0.334, 0], ["Ce", "4h", 0, 0.1668, 0.5], ["Mg", "2d", 0, 0.5, 0.5], ["S", "4i", 0.242, 0, 0.7023], ["S", "8j", 0.2305, 0.3369, 0.7027]], "relaxed_in": "r²SCAN+rVV10", "before_relaxation": {"source": "a calculated one from the Alexandria database", "space_group": "C2/m", "cell": {"a": 7.075, "b": 12.254, "c": 7.705, "beta": 107.81}, "sites": [["K", "2a", 0, 0, 0], ["K", "4g", 0, 0.3342, 0], ["Ce", "4h", 0, 0.1667, 0.5], ["Mg", "2d", 0, 0.5, 0.5], ["S", "4i", 0.2398, 0, 0.6998], ["S", "8j", 0.2302, 0.3366, 0.7003]]}}, "values": {"formation_energy_eV_per_atom": -1.908, "energy_above_hull_meV_per_atom": 13, "cohesive_energy_eV_per_atom": 4.55, "band_gap_eV": 0.0, "states_at_fermi_level_per_eV_per_atom": 0.89, "unenhanced_sommerfeld_coefficient_mJ_per_K2_per_mol_of_atoms": 2.1, "density_g_per_cm3": 3.3, "volume_Å3_per_atom": 25.79, "magnetic_order": "antiferromagnetic", "kind_of_order_is_decided_in_this_method": false, "net_moment_μB_per_formula_unit": 0.0, "dimensions_of_bonding": 3, "is_polar": false, "nearest_neighbours_Å": {"Mg–S": 2.72, "Ce–S": 2.78, "K–S": 3.16}, "neighbours": {"K1": "6 S (4 at 3.16 and 2 at 3.22 Å) [KS₆ octahedron, angles 78 to 102°]", "K2": "6 S (4 at 3.16 and 2 at 3.22 Å) [KS₆ octahedron, angles 78 to 101°]", "Ce": "6 S (2 at 2.78 and 4 at 2.79 Å) [CeS₆ octahedron, angles 84 to 95°]", "Mg": "6 S at 2.72 Å [MgS₆ octahedron, angles 86 to 94°]", "S1": "1 Mg at 2.72 Å, 2 Ce at 2.79 Å and 3 K (2 at 3.16 and 1 at 3.22 Å)", "S2": "1 Mg at 2.72 Å, 2 Ce at 2.78 and 2.79 Å and 3 K (2 at 3.16 and 1 at 3.22 Å)"}, "lowest_mixture_of_other_formulas": [{"formula": "K2CeS3", "space_group": "C2/m", "share_of_atoms": 0.5, "formation_energy_eV_per_atom": -1.848, "structure_is_from": "Alexandria"}, {"formula": "KCeS2", "space_group": "R-3m", "share_of_atoms": 0.333, "formation_energy_eV_per_atom": -2.144, "structure_is_from": "the Materials Project"}, {"formula": "MgS", "space_group": "Fm-3m", "share_of_atoms": 0.167, "formation_energy_eV_per_atom": -1.699, "structure_is_from": "the Materials Project"}], "energy_above_that_mixture_meV_per_atom": 13}, "notes_on_the_results": {"notes": ["Through its 6 S, Ce shares edges with 3 Ce and 3 Mg. Through its 6 S, Mg shares edges with 6 Ce. That count leaves out K.", "The magnetic order is undecided, since the states that were compared may fill their orbitals differently.", "Any gap is under 0.05 eV. Its Fermi level lies less than 0.1 eV above a gap of about 1.3 eV, with 2 electrons between them for every 24 atoms, and less than 0.1 eV below a gap of about 0.6 eV, with 2 holes between them for every 24 atoms."]}, "run_times": {"relaxation_and_ground_state": ["The learned potential PET-MAD, first guess at the structure, which DFT may not use (12 atoms): 9 s on 4 vCPUs (Intel Xeon).", "r²SCAN+rVV10 single point (12 atoms, 32 k-points, spin-polarised): 30 s on 4 vCPUs (Intel Xeon).", "r²SCAN+rVV10 single point, 14 runs: from 9 s (12 atoms, 5×5×5 k-mesh, light settings) to 77 s (24 atoms, 144 k-points, spin-polarised) on 16 vCPUs, summing to 6.8 min.", "r²SCAN+rVV10 relaxation (12 atoms, 135 k-points, spin-polarised, 4 steps): 45 s on 16 vCPUs (Intel Xeon).", "r²SCAN+rVV10 single point, 2 runs (24 atoms, spin-polarised, light settings): 25 s (72 k-points) and 1.7 min (64 k-points) on 16 vCPUs.", "r²SCAN+rVV10 single point with band energies (24 atoms, 144 k-points, bands at 226 k-points, spin-polarised): 5.5 min on 16 vCPUs (Intel Xeon).", "Together these used 4.1 vCPU-hours."]}}